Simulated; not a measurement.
{"formula": "Sr2TiO4", "space_group": "I4/mmm", "property": "an insulator's quasiparticle gap, as photoemission measures it", "method": {"name": "G₀W₀, starting from the crystal as relaxed in r²SCAN", "program": "dft", "settings": {"start": "PBE"}, "as_run": ["G₀W₀ from PBE, by the DFT code, on the structure that r²SCAN relaxed in the DFT code, with the screening's full dependence on frequency and without spin–orbit coupling or phonons."], "by_quantity": ["band gap, least direct gap: G₀W₀ from PBE"], "in_general": "One step of many-body perturbation theory corrects a starting functional's band edges for screened exchange and correlation. Excitons, phonons and spin–orbit coupling, which usually lower absorption edges, are left out. Started from r²SCAN it averaged 0.1 eV above 24 simple solids' measured gaps, and started from HSE06 0.3, scattering by 0.2. Those tests extrapolated the basis, where this calculation takes the DFT code's correction for it, and their errors needn't hold where compact d or f levels form a band edge. The DFT code calculates the quasiparticle levels. Our own scripts extrapolate them in k-points, apply the DFT code's correction for the incomplete basis, interpolate the corrections onto the crystal's denser bands, and for heavy atoms may estimate spin–orbit coupling from its effect in r²SCAN.", "caveats": ["One step of GW depends on its start. From PBE it usually leaves gaps too narrow, most with shallow filled d levels, or where it more than doubles PBE's gap."]}, "notes": ["G₀W₀ from PBE, by the DFT code, on the structure that r²SCAN relaxed in the DFT code, with the screening's full dependence on frequency and without spin–orbit coupling or phonons."], "caution": "Some of these results are doubtful; see the notes after them.", "structure": {"cell": {"a": 3.889, "c": 12.586}, "sites": [["Sr", "4e", 0, 0, 0.3547], ["Ti", "2a", 0, 0, 0], ["O", "4c", 0, 0.5, 0], ["O", "4e", 0, 0, 0.1578]], "relaxed_in": "r²SCAN", "starting_structure": "a measured one from the Crystallography Open Database"}, "values": {"band_gap_by_G₀W₀_from_PBE_in_eV": 3.8, "least_direct_gap_by_G₀W₀_from_PBE_in_eV": 4.08, "excess_of_the_least_direct_gap_over_the_band_gap_by_G₀W₀_from_PBE_in_eV": 0.28}, "notes_on_the_results": {"notes": ["Band gap by G₀W₀: 3.80 eV, indirect, from the zone-boundary point k = (0.5, 0.5, 0) to Γ. The least direct gap is 4.08 eV, at Γ. Here k is in the reciprocal axes of the conventional cell.", "In PBE, G₀W₀'s two edge states lie 2.05 eV apart. The quasiparticles' weights Z are 0.73 at the top and 0.75 at the bottom.", "Convergence: 75 k-points, with the screening and the empty bands cut off at 100 eV, give an unconverged 3.91 eV between the final edge states. Extrapolating the mesh, from 32 and 75 points, changes that by −0.02 eV. The DFT code's own correction for the incomplete basis, taken from two further runs on that finer mesh, one without it and one with it and with the program's own choice of bands and screening cutoff, changes those states' separation by −0.09 eV. An edge lies between the mesh's points, where the correction is interpolated. The numerical error is about ±0.25 eV, mostly from the basis. That error's share from the basis isn't measured for this crystal, but is taken as 40% of the correction, and at least 0.25 eV.", "The compact d levels of Ti converge very slowly with the basis in GW, so where they form a band edge, the gap rests on the DFT code's correction for that basis, and may be off by a few tenths of an eV. But its accuracy isn't established for Ti, where the error may be larger. Spin–orbit coupling changes r²SCAN's gap by under 0.02 eV."], "on_the_method": {"caveats": ["The compact d levels of Ti converge very slowly with the basis in GW, so where they form a band edge, the gap rests on the DFT code's correction for that basis, and may be off by a few tenths of an eV. But its accuracy isn't established for Ti, where the error may be larger.", "An edge lies between the mesh's points, where the correction is interpolated. The numerical error is about ±0.25 eV, mostly from the basis. That error's share from the basis isn't measured for this crystal, but is taken as 40% of the correction, and at least 0.25 eV."], "uncertainty_of_the_calculation": {"band gap": "0.25 eV"}}}, "run_times": {"this_calculation": ["G₀W₀@PBE quasiparticle energies with their ground state, 2 runs (7 atoms, 244 bands, 100 eV screening cutoff): 26 s (32 k-points) and 89 s (75 k-points) on 4 vCPUs (AMD EPYC).", "G₀W₀@PBE quasiparticle energies without the basis correction, with their ground state (7 atoms, 75 k-points, 244 bands, 100 eV screening cutoff): 72 s on 4 vCPUs (Intel Xeon).", "G₀W₀@PBE quasiparticle energies with the basis correction, with their ground state (7 atoms, 75 k-points, 174 bands, 101 eV screening cutoff): 81 s on 4 vCPUs (Intel Xeon).", "r²SCAN single point with band energies (7 atoms, 100 k-points, bands at 11 k-points): 3 s on 4 vCPUs (Intel Xeon).", "r²SCAN+SOC single point with band energies (7 atoms, 100 k-points, with a search for the band edges over many further k-points): 16 s on 16 vCPUs (Intel Xeon).", "Together these used 22 vCPU-minutes."]}}